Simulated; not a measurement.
{"formula": "C20H24N8O6S6", "space_group": "P-1", "property": "orbital make-up of the electronic states", "method": {"name": "r²SCAN+rVV10, with Löwdin's projections of the states", "program": "our DFT code", "known_error": "In our tests on 61 crystals, our DFT code and VASP agreed within 0.05 eV on a centre and 1 point on a share nine times in ten, but another choice of orbitals often changes a share by 10 to 60% of itself, and typically moves a centre by 0.1 eV, or by 0.3 for an early metal's d and 0.7 for a metal's p."}, "notes": ["Our DFT code projects the states on free atoms' orbitals, made orthogonal by Löwdin's method, and our own script averages over energy, so counts and shares are approximate.", "A shell's centre is the mean energy of the middle 80% of its filled states, over all its element's atoms, and its marks are the means around their 10% and 90% points. Its count includes its share of the bonds, so a formally empty shell has one too.", "Energies are from the valence-band top, and states are counted down to −12 eV. A shell may have gaps between its marks, so its centre is a mean and needn't be a level. Weight in a distant band can pull a mark far out, and the centre too.", "The shares of the highest filled and the lowest empty state are means over any states that are degenerate with them. Those within 0.3 eV can differ, since a flatter band nearby can outweigh that state.", "The rest of the states lies in shells that aren't named, such as most elements' outer s, or in no orbital, as between the atoms."], "caution": "Some of these results are doubtful; see the notes after them.", "values": {"filled_shells": {"C 2p": {"electrons_per_atom": 2.5, "centre_eV": -6.43, "lower_mark_eV": -10.2, "upper_mark_eV": -2.8}, "H 1s": {"electrons_per_atom": 0.5, "centre_eV": -8.52, "lower_mark_eV": -11.3, "upper_mark_eV": -5.4}, "O 2p": {"electrons_per_atom": 4.8, "centre_eV": -5.51, "lower_mark_eV": -9.1, "upper_mark_eV": -3.5}, "N 2p": {"electrons_per_atom": 3.6, "centre_eV": -6.86, "lower_mark_eV": -11.2, "upper_mark_eV": -2.9}, "S 3p": {"electrons_per_atom": 3.0, "centre_eV": -5.73, "lower_mark_eV": -9.8, "upper_mark_eV": -2.2}}, "shares_within_0.3_eV_of_the_valence_band_top_percent": {"S 3p": 55, "C 2p": 39, "N 2p": 4, "the rest": 2}, "shares_within_0.3_eV_of_the_conduction_band_bottom_percent": {"C 2p": 47, "N 2p": 40, "S 3p": 8, "O 2p": 2, "the rest": 3}, "shares_of_the_highest_filled_state_percent": {"S 3p": 62, "C 2p": 36, "the rest": 2}, "shares_of_the_lowest_empty_state_percent": {"C 2p": 49, "N 2p": 43, "O 2p": 3, "S 3p": 2, "the rest": 3}}, "structure": {"cell": {"a": 6.271, "b": 7.111, "c": 15.048, "alpha": 90.41, "beta": 95.88, "gamma": 97.77}, "sites": [["C", "2i", 0.0431, 0.0372, 0.0406], ["C", "2i", 0.0538, 0.7013, 0.2413], ["C", "2i", 0.0783, 0.6401, 0.1561], ["C", "2i", 0.1019, 0.1919, 0.1977], ["C", "2i", 0.1045, 0.4222, 0.904], ["C", "2i", 0.1542, 0.3008, 0.7328], ["C", "2i", 0.3007, 0.1759, 0.1761], ["C", "2i", 0.3117, 0.4188, 0.878], ["C", "2i", 0.3363, 0.3599, 0.7921], ["C", "2i", 0.4486, 0.2506, 0.4096], ["H", "2i", 0.0672, 0.2546, 0.2594], ["H", "2i", 0.1947, 0.7507, 0.2877], ["H", "2i", 0.1935, 0.3727, 0.4427], ["H", "2i", 0.192, 0.0413, 0.407], ["H", "2i", 0.2363, 0.6402, 0.1334], ["H", "2i", 0.2525, 0.8219, 0.6009], ["H", "2i", 0.2585, 0.581, 0.5833], ["H", "2i", 0.4045, 0.527, 0.4066], ["H", "2i", 0.4496, 0.2239, 0.2177], ["H", "2i", 0.4467, 0.9646, 0.4113], ["H", "2i", 0.4519, 0.4665, 0.9251], ["H", "2i", 0.4952, 0.3596, 0.7702], ["O", "2i", 0.0626, 0.3321, 0.5623], ["O", "2i", 0.0966, 0.0165, 0.6193], ["O", "2i", 0.418, 0.2478, 0.616], ["N", "2i", 0.0943, 0.4899, 0.991], ["N", "2i", 0.3278, 0.3922, 0.4099], ["N", "2i", 0.3405, 0.7119, 0.599], ["N", "2i", 0.3565, 0.0725, 0.4146], ["S", "2i", 0.1151, 0.8954, 0.8785], ["S", "2i", 0.1848, 0.2188, 0.6247], ["S", "2i", 0.3211, 0.0679, 0.0743]], "relaxed_in": "r²SCAN+rVV10", "starting_structure": "a measured one from the Crystallography Open Database"}, "ground_state": {"method": "r²SCAN+rVV10", "program": "our DFT code", "energy_above_hull_meV_per_atom": 206, "magnetic_order": "none"}, "notes_on_the_results": {"notes": ["What a shell has below the lowest energy that is counted, as in the 2s bands of N, O and F, is left out, so its count can be short. That limit may run through a band here, so the marks and centres of C 2p, H 1s and N 2p may depend on it.", "The remaining notes are on the crystal's structure and ground state.", "In r²SCAN+rVV10, a gap as narrow as this crystal's is often half the real one, or less."]}, "run_times": {"this_property": ["Our DFT code, r²SCAN+rVV10 single point with density of states (64 atoms, 60 k-points, 288-point k-mesh for the density of states): 3.8 min on 16 vCPUs (Intel Xeon)."]}}